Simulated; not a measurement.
{"material": "amorphous Sb₄₂Se₃₅Te₂₃", "family": "infrared chalcogenide glasses", "design": {"base": "Sb", "second": "Se", "second_percent": 35, "third": "Te", "third_percent": 23, "fourth": null, "fourth_percent": 0}, "nominal_atomic_percent": {"Sb": 42.0, "Se": 35.0, "Te": 23.0}, "method": "One cell of this glass, which learned potentials quenched from the melt and DFT then relaxed. One cell's values scatter about the glass's. The melts were cooled under a load, which was chosen to bring six trial glasses near their measured densities. So fast a quench leaves more disorder than a real glass has, and the composition may really crystallise or unmix. VASP then calculated the cells in r²SCAN+rVV10 at one k-point, without spin. A cell counts as relaxed if no force is over 0.15 eV/Å. A learned potential proposes how the ions follow a strain or a field, and directions in which it slides are pinned. That can leave one cell's modulus a fifth too high. The moduli are Voigt's averages, an upper bound. Neighbours are counted within 0.4 Å of the sum of their covalent radii but not across four-membered rings, and their means are over the atoms. The mean bond length averages each kind of bond's median. The formation energy is from the elements' crystals and molecules, whose runs had their own cutoff and k-meshes, with no correction. The electrons' responses are plain r²SCAN's. The spectrum is of independent electrons on a finer mesh, with the empty bands raised by HSE06's shift. Tauc's line is fitted where α is 100,000 to 400,000 per cm. The index is at 1550 nm, from that spectrum alone. The index leaves out the defects' absorption, below the Tauc gap or under 0.25 eV in r²SCAN. A nearly gapless cell's index can be a fifth from the others'.", "check_against_measurements": {"summary": "Against measurements on chalcogenide films and glasses, this method's mean error, and its root-mean-square error in a change, were: density 3% low and 4% (32 cases, and 1 with no value); Young's modulus 14% low and 20% (32 cases); index 7% high and 11% (18 cases); dielectric constant κ 4% high and 24% (8 cases, and 2 with no value); Tauc gap 22% low and 29% (27 cases). Over amorphous materials of all sorts, they were 1% high and 2% for 50 bond lengths, and 1% high and 13% for 53 coordination numbers. Between like materials the Tauc gap did no better than predicting no change. There were too few cases to judge dielectric constant κ. No formation energy or thermal conductivity was compared.", "properties": {"density": {"bar": "met", "least_change_taken_as_resolved": "10%"}, "Young's modulus": {"bar": "missed, with an error in a change of 20%, against a bar of 13% and 44% for predicting no change", "least_change_taken_as_resolved": "22%"}, "refractive index": {"bar": "missed, with an error in a change of 11%, against a bar of 3.5% and 22% for predicting no change", "least_change_taken_as_resolved": "13%"}, "mean bond length": {"bar": "missed, with an error in a change of 2.7% among films, against a bar of 2% and 22% for predicting no change", "least_change_taken_as_resolved": "4%"}, "mean coordination number": {"bar": "missed, with an error in a change of 13% (15% among films), against a bar of 10% and 69% for predicting no change", "least_change_taken_as_resolved": "17%"}}, "failed": {"Tauc gap, between like materials": "an error in a change of 29%, against a bar of 9% and 24% for predicting no change"}}, "atoms_in_the_cell": {"Sb": 42, "Se": 35, "Te": 23}, "density_g_per_cm3": 5.557, "youngs_modulus_gpa": 23.798, "mean_coordination": 2.56, "mean_bond_length_angstrom": 2.754, "formation_energy_ev_per_atom": -0.116, "bulk_modulus_gpa": 18.411, "shear_modulus_gpa": 9.263, "failures": [], "structure_from_the_learned_potential": {"cubic_cell_side_angstrom": 14.638, "positions_angstrom": {"Sb": [[12.895, 10.52, 0.498], [9.839, 12.532, 13.32], [0.683, 10.504, 11.298], [4.112, 3.849, 7.139], [8.5, 8.071, 2.579], [12.738, 0.675, 9.307], [11.912, 3.809, 6.327], [2.738, 9.74, 3.595], [1.711, 2.121, 4.427], [5.74, 2.109, 0.416], [12.768, 11.343, 10.021], [6.581, 10.779, 10.061], [8.787, 10.375, 4.402], [4.934, 6.367, 1.074], [2.563, 7.819, 0.103], [0.306, 4.863, 8.526], [6.934, 14.628, 5.964], [8.269, 14.373, 1.984], [4.46, 13.242, 1.972], [8.139, 6.87, 13.446], [14.086, 6.359, 12.318], [8.912, 1.466, 11.272], [3.909, 10.531, 7.327], [9.797, 8.51, 9.548], [5.928, 10.118, 14.603], [9.55, 12.133, 7.653], [10.774, 1.057, 4.888], [0.407, 8.805, 7.356], [6.751, 7.087, 6.394], [1.514, 13.049, 5.302], [3.61, 12.19, 11.687], [12.411, 0.027, 1.166], [7.48, 3.54, 3.767], [4.909, 1.622, 11.2], [14.274, 13.07, 12.345], [12.424, 3.095, 13.73], [0.658, 4.422, 1.308], [12.309, 8.763, 4.848], [10.867, 4.922, 2.467], [1.698, 0.194, 9.413], [11.027, 4.721, 10.35], [6.722, 5.442, 10.229]], "Se": [[7.559, 8.516, 10.971], [5.303, 3.521, 12.863], [6.85, 11.884, 1.739], [3.896, 13.471, 9.276], [14.584, 2.105, 0.301], [3.681, 1.464, 5.997], [7.949, 0.888, 14.257], [12.704, 5.587, 14.511], [9.414, 5.144, 4.633], [12.687, 5.937, 7.745], [12.538, 9.441, 8.358], [1.911, 14.436, 3.096], [9.974, 1.902, 2.551], [11.514, 11.063, 4.123], [11.699, 10.74, 12.822], [1.414, 0.303, 11.993], [4.153, 9.852, 10.736], [8.737, 9.094, 0.146], [4.171, 0.074, 14.471], [6.105, 0.706, 3.147], [9.143, 13.594, 4.888], [7.853, 13.887, 8.433], [14.593, 9.083, 13.486], [6.292, 9.522, 5.707], [9.476, 3.8, 12.282], [1.343, 11.124, 8.061], [9.675, 11.303, 10.167], [3.985, 12.205, 5.276], [7.948, 2.387, 6.099], [0.489, 10.979, 4.077], [10.735, 12.497, 1.179], [2.97, 8.451, 5.999], [5.511, 7.242, 13.308], [13.631, 3.657, 11.477], [5.628, 8.602, 2.225]], "Te": [[3.134, 11.06, 0.343], [9.826, 8.355, 6.08], [1.73, 5.069, 6.073], [0.024, 12.855, 0.544], [1.961, 5.255, 13.488], [11.15, 7.324, 11.791], [13.35, 4.505, 3.994], [1.053, 7.67, 2.475], [8.947, 5.664, 8.519], [14.062, 2.046, 7.157], [11.438, 7.761, 2.298], [4.839, 6.763, 8.522], [12.207, 13.301, 7.404], [5.254, 5.367, 4.599], [6.412, 12.542, 12.254], [6.613, 2.719, 9.22], [10.347, 2.05, 8.821], [11.288, 0.093, 12.26], [7.99, 5.033, 0.97], [3.117, 3.434, 2.352], [13.078, 14.458, 3.861], [1.275, 7.369, 9.693], [2.693, 2.869, 9.843]]}}, "structure_relaxed_by_dft": {"cubic_cell_side_angstrom": 14.783, "positions_angstrom": {"Sb": [[12.64, 10.888, 1.027], [9.963, 12.543, 13.509], [0.738, 10.617, 11.561], [4.09, 3.859, 7.336], [8.483, 8.136, 2.577], [12.761, 0.831, 9.484], [11.992, 3.932, 6.442], [2.757, 9.92, 3.516], [1.759, 2.148, 4.554], [5.628, 2.175, 0.323], [13.504, 11.83, 9.921], [6.618, 10.875, 10.129], [9.017, 10.437, 4.356], [4.844, 6.512, 1.062], [2.499, 7.93, 14.773], [0.302, 4.85, 8.784], [7.079, 14.67, 5.897], [8.363, 14.73, 1.907], [4.554, 13.341, 1.812], [8.207, 6.877, 13.608], [14.193, 6.67, 12.405], [9.004, 1.512, 11.445], [4.096, 10.344, 7.174], [9.943, 8.756, 9.793], [5.953, 10.202, 14.686], [9.614, 12.264, 7.853], [10.864, 1.014, 5.023], [0.429, 8.801, 7.51], [7.024, 7.12, 6.41], [1.677, 13.089, 5.55], [3.602, 12.198, 11.796], [12.671, 0.218, 1.268], [7.547, 3.605, 3.862], [4.941, 1.597, 11.127], [14.34, 13.075, 12.725], [12.376, 3.073, 13.804], [0.468, 4.468, 1.319], [12.566, 8.657, 4.645], [10.951, 4.913, 2.428], [1.458, 14.624, 9.629], [11.202, 4.748, 10.482], [6.85, 5.556, 10.309]], "Se": [[7.695, 8.686, 11.145], [5.202, 3.485, 12.848], [6.911, 12.075, 1.542], [3.744, 13.487, 9.347], [14.646, 2.114, 0.245], [3.875, 1.611, 5.962], [7.916, 1.092, 14.363], [12.687, 5.509, 14.639], [9.449, 5.272, 4.627], [12.849, 5.989, 7.942], [12.969, 9.871, 8.309], [2.054, 14.575, 3.387], [10.112, 1.942, 2.632], [11.863, 11.045, 3.968], [11.929, 10.886, 13.219], [1.468, 0.069, 12.221], [4.29, 9.862, 10.889], [8.744, 9.162, 0.158], [4.2, 0.075, 14.488], [6.163, 0.721, 3.045], [9.293, 13.665, 4.802], [7.869, 14.073, 8.431], [14.537, 8.978, 13.542], [6.68, 9.58, 5.661], [9.587, 3.867, 12.427], [1.684, 10.961, 8.12], [9.75, 11.523, 10.344], [4.133, 12.234, 5.325], [8.065, 2.292, 6.104], [0.54, 11.118, 4.297], [10.741, 12.705, 1.306], [3.176, 8.426, 5.635], [5.571, 7.239, 13.466], [13.542, 3.36, 11.511], [5.628, 8.752, 2.222]], "Te": [[3.166, 11.217, 0.169], [10.188, 8.555, 6.131], [1.7, 5.156, 6.345], [0.004, 13.028, 0.773], [1.86, 5.311, 13.721], [11.224, 7.406, 11.951], [13.406, 4.648, 4.119], [1.057, 7.863, 2.433], [9.081, 5.828, 8.64], [14.076, 2.142, 7.277], [11.427, 7.792, 2.169], [5.071, 6.94, 8.528], [12.119, 13.655, 7.462], [5.375, 5.326, 4.792], [6.452, 12.672, 12.289], [6.654, 2.855, 9.242], [10.337, 2.152, 8.959], [11.305, 0.014, 12.384], [8.107, 5.073, 0.958], [2.965, 3.44, 2.35], [13.237, 14.649, 3.956], [1.226, 7.414, 9.959], [2.608, 2.649, 9.849]]}}, "run_times": ["melt and quench on a learned NEP in LAMMPS, and an anneal on PET-MAD-S 1.6, 6 runs (100 atoms): 637 to 889 s each on 4 vCPUs (Intel Xeon).", "r²SCAN+rVV10 relaxation in VASP, 6 runs (100 atoms): 502 to 2,021 s each on 16 vCPUs (AMD EPYC, Intel Xeon).", "r²SCAN response to a field in VASP, with no result, 2 runs: 144 to 7,591 s each on 16 vCPUs (AMD EPYC, Intel Xeon).", "r²SCAN+rVV10 elastic constants in VASP, 6 runs (100 atoms): 775 to 3,071 s each on 16 vCPUs (AMD EPYC, Intel Xeon).", "HSE06 levels in VASP, 4 runs (100 atoms): 216 to 308 s each on 16 vCPUs (AMD EPYC, Intel Xeon).", "r²SCAN optical spectrum in VASP, 4 runs (100 atoms): 512 to 802 s each on 16 vCPUs (AMD EPYC, Intel Xeon).", "r²SCAN response to a field in VASP, 2 runs (100 atoms): 2,462 to 5,602 s each on 16 vCPUs (Intel Xeon).", "r²SCAN+rVV10 force constants in VASP, 2 runs (100 atoms): 601 to 755 s each on 16 vCPUs (AMD EPYC, Intel Xeon)."]}